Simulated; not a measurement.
{"formula": "Ba3LaIr2O9", "space_group": "C2/c", "property": "Bader charges", "method": {"name": "r²SCAN, with Bader's analysis of the density", "program": "our DFT code", "known_error": "In our tests on over 100 crystals, our DFT code's and VASP's mean charges of an element differed by 0.01 e in the median, and by about 0.3 e at most, in perchlorates, where our DFT code's match a calculation with all the electrons."}, "notes": ["Sites are numbered by element in the order of the structure's list, and are given only where an element's atoms differ by 0.05 e or more.", "A Bader charge is not an oxidation state: in a salt it's usually smaller, and in an alloy it also counts how the atoms share the space.", "Our own script averages the atoms' charges, and gives any maximum of the density on a bond between two like atoms of a non-metal or metalloid to those atoms.", "Electrons between the atoms, as in an electride, count as an atom's unless the density has a maximum there.", "The values leave out spin–orbit coupling.", "The remaining notes are on the crystal's structure and ground state.", "Without a U, r²SCAN can turn an insulating oxide or halide with moments into a metal.", "r²SCAN can give a metal moments that are too large, or that the real one lacks, and can choose the wrong order."], "caution": "The crystal's structure or ground state is in some doubt; see the notes after the results.", "structure": {"cell": {"a": 5.97, "b": 10.305, "c": 15.022, "beta": 91.07}, "sites": [["Ba", "4e", 0, 0.0017, 0.25], ["Ba", "8f", 0.0047, 0.3338, 0.6022], ["La", "4a", 0, 0, 0], ["Ir", "8f", 0.0103, 0.3336, 0.1678], ["O", "4e", 0, 0.4923, 0.25], ["O", "8f", 0.0207, 0.1779, 0.0951], ["O", "8f", 0.2083, 0.4082, 0.415], ["O", "8f", 0.2386, 0.2569, 0.2564], ["O", "8f", 0.252, 0.4093, 0.1]], "relaxed_in": "r²SCAN", "starting_structure": "a calculated one from the Materials Project"}, "values": {"mean_charges_e": {"Ba": 1.61, "La": 2.07, "Ir": 1.81, "O": -1.17}, "charges_of_unlike_sites_e": {"O1": -1.11, "O2": -1.2, "O3": -1.2, "O4": -1.1, "O5": -1.21}, "mean_basin_volumes_Å3": {"Ba": 23.6, "La": 17.2, "Ir": 11.2, "O": 13.4}}, "ground_state": {"method": "r²SCAN", "program": "our DFT code", "energy_above_hull_meV_per_atom": 0, "magnetic_order": "ferromagnetic", "kind_of_order_is_decided_in_this_method": false}, "notes_on_the_results": {"notes": ["The remaining notes are on the crystal's structure and ground state.", "The magnetic order is undecided, since the lowest states are too close to rank with confidence."]}, "run_times": {"this_property": ["Our DFT code, r²SCAN single point with Bader charges (30 atoms, 243 k-points, spin-polarised): 2.2 min on 16 vCPUs (AMD EPYC)."]}}